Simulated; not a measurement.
{"film": "amorphous InGaZnO₄", "defect": "one added H", "method": "Plane-wave PAW DFT in VASP 6.6.1, with the potentials In_d, Ga_d_GW, Zn, O and H, at 450 eV, in a periodic amorphous cell of about 72 metal atoms, made self-consistent at the one k-point (¼, ¼, ¼). Each run begins with a rough one in PBEsol, which in a charged cell gives a BRMIX warning, as it starts from neutral atoms. Every run is a single point at a structure that r²SCAN relaxed in our DFT code, in a cell that a learned potential had quenched. A defect's structure is a minimum from a search about one site. It needn't be the lowest there, nor its charge the stable one. The cell has one defect for about 100 O, and a uniform background cancels any charge. Its O are matched to the perfect film's by the least movement, which also names any vacant site, and a distance from the defect is from the nearest of that site and its H. r²SCAN and LAK are meta-GGAs, and HSE06 is a screened hybrid. A shift is a core electron's binding energy, as XPS sees it, less its element's mean in the perfect cell. An initial-state shift has no hole, and is that of the depth of r²SCAN's 1s level, for the metals too. A shift with the hole comes from the cost in total energy of taking an electron from one atom's O 1s, In 3d, Ga 2p or Zn 2p shell and out of the cell, while the valence electrons relax, without spin, and the atoms and the other core electrons are held. That cost less the 1s level's depth is set against its mean over eight O, or two atoms of that metal, drawn at random from the perfect cell, and the difference is added to the initial-state shift. A defect's cell is aligned with the perfect one on the levels of the half of the atoms that lie furthest from the defect. The atoms described are any hydroxyl's O, the nearest metal to any H on metal and, where electrons are trapped, the nearby metal or pair of metals whose spheres gain most s electrons in r²SCAN. Beside an H, those must also match the metals that hold the electrons in our DFT code. If that leaves no O or no metal, the most changed one is added, which is that within 4 Å whose 1s level the defect moves most, up or down. In, Ga and Zn count as bonded to O within 2.65, 2.35 and 2.5 Å, and to H within 2.45, 2.2 and 2.25, and H to O within 1.3.", "film's_making": "The film is modelled by 8 cubic, periodic and stoichiometric cells of 168 atoms, with no surface and no hydrogen of their own. A learned potential cooled each from a melt, at 10 K/ps from 1,900 to 700 K, at no pressure. r²SCAN relaxed the cells to zero pressure, though a cube keeps a shear stress of about 1 GPa, and aged them: it put a vacancy (neutral, and +2) or a proton at each O, or a hydride beside each metal atom, relaxed, undid that and relaxed again, and kept any form that was over 0.04 eV lower with no O–O or metal–metal bond. A wider search can still find lower ones. A sputtered or ALD film isn't made so, and its structure may differ.", "known_errors": "An initial-state shift can have the wrong sign beside a defect: in our first 450 or so defects, r²SCAN's hole added 0.4 to 1.0 eV at a hydroxyl, and took 0.3 to 1.0 eV from a metal with trapped electrons, 0.2 ± 0.1 from a hydride's metal and 0.1 ± 0.2 from an O beside a vacancy. Beside a charged defect that was alone, with no free carriers, the shifts would be roughly 0.2 eV higher for each positive charge and lower for each negative one, which can be 100% of them, and that isn't added. The few drawn atoms leave the zero of the shifts with a hole unsure by about 0.04 eV, or 8% of a shift of 0.5 eV. In five defects' cells, a cutoff of 600 eV or four k-points moved r²SCAN's shifts by at most 0.01 eV, or 2% of their mean size. Between gases, such shifts were within about 5% of those of PySCF with all electrons, though each metal had only two or three gases. No larger cell was tried, and no second code has repeated a film.", "lab_check": "Against hydroxyls' measured O 1s shifts in eight crystalline hydroxides and oxyhydroxides, r²SCAN's were 14% (0.16 eV) off on average, mostly too small, which passes our bar of 25%. LAK's and HSE06's were 12% off. In amorphous InGaZnO₄, ZnGa₂O₄ and ZnAl₂O₄, seven separations of O 1s from a metal's line, less the same in that metal's own oxide, were 92% (0.23 eV) off in r²SCAN, which misses that bar, though the sources themselves scatter by 0.1 to 0.3 eV. The shifts of metal–metal bonds in GaSe and InSe had the right sign and were 33% too small, but are too few for a test. No shift at a vacancy or a hydride was checked.", "series": "XPS shifts: added H atoms in amorphous InGaZnO₄", "cell": {"name": "cell 5, site 89", "atoms_with_no_defect": "In24 Ga24 Zn24 O96", "side_Å": 12.84, "film's_density_g/cm³": 5.84}, "charge": "+1", "hydrogen_is": "a hydroxyl", "atoms_within_4_Å_of_the_defect_or_described_below,_by_their_numbers_in_this_cell,_xyz_in_Å": "H 168: 0.00 0.00 0.00; O 89: -0.91 0.16 0.35; O 164: 1.79 0.05 -0.58; Zn 61: 1.84 1.09 1.13; Zn 54: -1.26 2.16 0.10; Zn 57: -1.06 -0.60 2.29; In 19: -2.37 -1.28 -0.29; O 81: 0.91 0.18 2.57; O 99: 0.52 2.63 0.68; O 88: -1.00 -1.15 -2.35; Zn 56: 0.19 0.22 -2.90; O 82: -1.08 -2.99 -0.39; Ga 37: -0.02 -2.67 -1.86; In 16: 2.85 -1.68 -0.17; O 85: 1.19 2.04 -2.49; Zn 64: 0.15 -3.38 1.09; O 154: 1.73 -2.81 -1.48; Zn 66: 2.74 0.66 -2.28; O 78: -0.63 -2.46 2.60; O 160: 2.00 -2.71 1.44; O 94: -3.60 0.67 -0.41; O 115: -3.24 -1.19 1.64; Zn 68: 2.10 -1.26 2.96; In 4: 1.84 3.35 -0.82", "about_this_form": ["The film doesn't go back once this defect is undone, so its changes include a lasting rearrangement."], "atoms": [{"line": "O 1s of atom 89", "is": "a hydroxyl's O", "neighbours_(and_how_many_O_each_metal_has)": "Zn at 2.04 Å (4 O), Zn at 2.09 Å (5 O), In at 2.15 Å (6 O); H at 0.987 Å", "from_the_defect_Å": 0.99, "in_the_perfect_film": "Zn at 1.95 Å (4 O), Zn at 1.99 Å (5 O), Zn at 2.07 Å (4 O), In at 2.08 Å (5 O)", "moved_from_there_Å": 0.77, "initial-state_shift_in_r²SCAN_eV": 0.96, "of_which_the_change_from_the_perfect_film_eV": 1.03, "shift_with_the_hole_eV": {"r²SCAN": 1.47, "LAK": 1.57, "HSE06": 1.5}}, {"line": "Zn 2p of atom 57", "is": "the most changed metal within 4 Å", "neighbours": "O at 1.91, 1.93, 2.09, 2.14 and 2.35 Å; nearest metal In at 2.96 Å", "from_the_defect_Å": 2.59, "in_the_perfect_film": "O at 1.88, 1.91, 2.03 and 2.20 Å; nearest metal Ga at 2.88 Å", "moved_from_there_Å": 0.68, "initial-state_shift_in_r²SCAN_eV": -0.31, "of_which_the_change_from_the_perfect_film_eV": -0.33, "shift_with_the_hole_eV": {"r²SCAN": -0.36, "LAK": -0.37, "HSE06": -0.36}}], "other_atoms_within_4_Å": {"columns": "the atom (and its neighbours), its distance from the defect in Å, its initial-state shift in r²SCAN, and the change in that from the perfect film, in eV", "rows": ["O 164 (InZn2, was InZn3) 1.88 -0.28 -0.04", "Zn 61 (4 O) 2.42 0.00 -0.11", "Zn 54 (4 O) 2.50 0.28 0.24", "In 19 (6 O, was 5 O) 2.71 -0.06 0.02", "O 81 (InZn3) 2.73 -0.03 -0.14", "O 99 (InZn3) 2.76 -0.07 -0.09", "O 88 (In2GaZn, was InGaZn2) 2.80 0.47 0.30", "Zn 56 (4 O, was 5 O) 2.92 0.50 0.23", "O 82 (InGaZn) 3.21 -0.07 -0.08", "Ga 37 (4 O) 3.25 -0.08 0.15", "In 16 (5 O) 3.31 -0.06 -0.05", "O 85 (InGaZn2) 3.43 0.04 0.00", "Zn 64 (4 O) 3.55 -0.20 -0.01", "O 154 (In2Ga) 3.62 -0.20 0.11", "Zn 66 (5 O) 3.63 0.09 0.03", "O 78 (GaZn2) 3.63 -0.53 -0.04", "O 160 (In2Zn2) 3.66 0.15 -0.07", "O 94 (In3Ga) 3.69 -0.18 0.03", "O 115 (In2Zn2) 3.82 -0.29 -0.44", "Zn 68 (4 O) 3.84 -0.10 -0.02", "In 4 (6 O) 3.91 -0.13 0.10"]}, "initial-state_shifts_in_r²SCAN_of_the_cell's_95_O_other_than_a_hydroxyl's": {"mean_change_from_the_perfect_film_of_the_11_within_4_Å_eV": -0.04, "greatest_eV": {"here": 0.78, "at_the_same_sites_in_the_perfect_film": 0.68}, "number_over_+0.8_eV": {"here": 0, "at_the_same_sites_in_the_perfect_film": 0}}, "rough_addition_to_the_shifts_beside_the_defect_if_it_were_alone,_with_no_background_or_free_carriers,_as_a_point_charge_in_the_film's_calculated_static_permittivity_eV": 0.2, "mean_seconds_for_one_hole_on_16_vCPUs,_with_the_last_two_starting_from_r²SCAN's_orbitals": {"the start in PBEsol": 456, "r²SCAN": 637, "LAK": 806, "HSE06": 3535}, "run_times": ["r²SCAN ground state, with core levels and field gradients, in VASP, 2 runs (168 to 169 atoms): 502 to 1,116 s each on 16 vCPUs (AMD EPYC).", "single points with a core hole in r²SCAN, then LAK, then HSE06, in VASP, 2 runs (169 atoms): 5,084 to 5,787 s each on 16 vCPUs (AMD EPYC, Intel Xeon).", "LAK ground state, with core levels and field gradients, in VASP (169 atoms): 917 s on 16 vCPUs (AMD EPYC).", "HSE06 ground state, with core levels and field gradients, in VASP (169 atoms): 1,920 s on 16 vCPUs (Intel Xeon)."]}